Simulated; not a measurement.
{"formula": "RuIr2Sn7", "space_group": "Fmm2", "property": "relaxed structure and formation energy", "method": {"name": "r²SCAN", "program": "our DFT code", "known_error": "On alloys and other crystals with few anions or none in our tests, it missed measured formation enthalpies by 0.05 eV per atom and volumes by 1.5% on average. Its competing phases and elements may have used any of our builds. Put on one zero, their energies agreed within 0.13 meV per atom in nine of ten, but about one magnetic run in fifty ended in another state."}, "notes": ["A learned potential took the relaxation's first steps, and DFT finished it. No distortion of lower symmetry was looked for, except any that an order of spins or orbitals brings, so the crystal may be unstable against one.", "The values with spin–orbit coupling rest on a further run, with no atom moved. All the others leave it out. In our tests on six compounds, our DFT code and VASP differed by 0.01 eV per atom on average in the coupling's effect on the formation energy.", "The hull is built from a list of measured and predicted phases of these elements, in the same method. Most of those were relaxed by a learned potential and then loosely by DFT, which in a few left the potential's cell as it was.", "In our tests the cohesive energies of 22 transition metals missed by 0.4 eV per atom on average, and a compound carries its elements' errors in proportion.", "The states at the Fermi level are averaged over about 0.1 eV.", "A label such as Ir1 counts that element's sites, in the structure's order.", "The formation energy is relative to hcp Ru, fcc Ir and grey Sn.", "Our list of phases has no other structure of this formula, so none was compared.", "r²SCAN puts grey tin, the reference for Sn, about 0.1 eV per atom too far below white tin, the metal (against the real difference in Mehl et al., arXiv:2010.07168). So a metal's formation energy can be about 0.1 eV too high for each Sn atom, as our fit to measured intermetallics also finds, with a wide scatter. That changes its energy above the hull only where elemental Sn is a competing phase."], "values": {"formation_energy_eV_per_atom": -0.244, "energy_above_hull_meV_per_atom": 0, "cohesive_energy_eV_per_atom": 4.58, "band_gap_eV": 0.0, "states_at_fermi_level_per_eV_per_atom": 0.29, "unenhanced_sommerfeld_coefficient_mJ_per_K2_per_mol_of_atoms": 0.69, "density_g_per_cm3": 10.49, "volume_Å3_per_atom": 20.84, "magnetic_order": "none", "formation_energy_with_spin_orbit_eV_per_atom": -0.231, "band_gap_with_spin_orbit_eV": 0.0, "states_at_fermi_level_with_spin_orbit_per_eV_per_atom": 0.26, "dimensions_of_bonding": 3, "is_polar": true, "nearest_neighbours_Å": {"Ir–Sn": 2.74, "Ru–Sn": 2.74}, "neighbours": {"Ru": "8 Sn (4 at 2.74 and 4 at 2.76 Å) and 1 Ir at 2.95 Å", "Ir1": "8 Sn at 2.74 to 2.81 Å and 1 Ru at 2.95 Å", "Ir2": "8 Sn at 2.76 to 2.79 Å and 1 Ir at 2.95 Å", "Sn1": "2 Ru at 2.76 Å, 2 Ir at 2.81 Å and 12 Sn at 3.31 to 3.67 Å", "Sn2 and Sn3": "1 Ru at 2.74 Å, 3 Ir at 2.78 to 2.80 Å and 4 Sn at 3.31 to 3.36 Å", "Sn4": "2 Ru at 2.76 Å, 1 Ir at 2.78 Å and 4 Sn (1 at 2.82, 1 at 3.03 and 2 at 3.07 Å)", "Sn5": "3 Ir (2 at 2.74 and 1 at 2.76 Å) and 4 Sn (1 at 2.82 and 3 at 3.10 Å)", "Sn6": "1 Ru at 2.74 Å, 2 Ir at 2.76 and 2.77 Å and 10 Sn (4 at 2.83 to 3.10 and 6 at 3.56 to 3.67 Å)"}, "lowest_mixture_of_other_formulas": [{"formula": "IrSn2", "space_group": "Fm-3m", "share_of_atoms": 0.6, "formation_energy_eV_per_atom": -0.298, "structure_is_from": "the Materials Project"}, {"formula": "Ru3Sn7", "space_group": "Im-3m", "share_of_atoms": 0.333, "formation_energy_eV_per_atom": -0.166, "structure_is_from": "the Materials Project"}, {"formula": "Sn", "share_of_atoms": 0.067}], "energy_above_that_mixture_meV_per_atom": -9}, "structure": {"cell": {"a": 9.432, "b": 13.29, "c": 13.302}, "sites": [["Ru", "8c", 0, 0.173, 0], ["Ir", "8c", 0, 0.1702, 0.3431], ["Ir", "8d", 0.1565, 0, 0.673], ["Sn", "8b", 0.25, 0.25, 0.4254], ["Sn", "8c", 0, 0.1246, 0.8001], ["Sn", "8c", 0, 0.1265, 0.5489], ["Sn", "8d", 0.1609, 0, 0.0088], ["Sn", "8d", 0.1642, 0, 0.3366], ["Sn", "16e", 0.1622, 0.1639, 0.171]], "relaxed_in": "r²SCAN", "before_relaxation": {"source": "a guess, made by putting other elements into another crystal's structure, and relaxing or resizing it with learned potentials", "space_group": "Fmm2", "cell": {"a": 9.442, "b": 13.283, "c": 13.282}, "sites": [["Ru", "8c", 0, 0.173, 0], ["Ir", "8c", 0, 0.1695, 0.3426], ["Ir", "8d", 0.1563, 0, 0.6732], ["Sn", "8b", 0.25, 0.25, 0.4259], ["Sn", "8c", 0, 0.1241, 0.8007], ["Sn", "8c", 0, 0.127, 0.5497], ["Sn", "8d", 0.1605, 0, 0.0096], ["Sn", "8d", 0.1641, 0, 0.3373], ["Sn", "16e", 0.1623, 0.1638, 0.1715]]}}, "notes_on_the_results": {"notes": ["The relaxed crystal is itself among the listed phases, one built by analogy with a form of OsIr₂Sn₇.", "No lower state came from starting with parallel spins.", "Its electrons could fill whole bands, but these overlap the next by at least 1.26 eV."]}, "run_times": {"relaxation_and_ground_state": ["The learned potential PET-MAD, first guess at the structure, which DFT may not use (20 atoms): 8 s on 4 vCPUs (Intel Xeon).", "Our DFT code, r²SCAN single point, 2 runs (20 atoms): 51 s (105 k-points, light settings) and 64 s (3×3×3 k-mesh, spin-polarised) on 4 vCPUs (Intel Xeon).", "Our DFT code, r²SCAN single point, 3 runs (20 atoms): from 21 s (6×6×6 k-mesh) to 38 s (105 k-points, spin-polarised, light settings) on 16 vCPUs, summing to 91 s.", "Our DFT code, r²SCAN relaxation (20 atoms, 105 k-points, 5 steps): 33 s on 16 vCPUs (Intel Xeon).", "Our DFT code, r²SCAN single point with band energies (20 atoms, 105 k-points, bands at 95 k-points): 46 s on 16 vCPUs (Intel Xeon).", "Our DFT code, r²SCAN single point with density of states (20 atoms, 45 k-points, 360-point k-mesh for the density of states): 54 s on 16 vCPUs (Intel Xeon).", "Our DFT code, r²SCAN+SOC single point with density of states (20 atoms, 45 k-points, 360-point k-mesh for the density of states): 2.4 min on 16 vCPUs (Intel Xeon).", "Together these used 1.8 vCPU-hours."]}}